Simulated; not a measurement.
{"formula": "CaTi4Rh5", "space_group": "P4/mmm", "property": "orbital make-up of the electronic states", "method": {"name": "r²SCAN, with Löwdin's projections of the states", "program": "our DFT code", "known_error": "In our tests on 61 crystals, our DFT code and VASP agreed within 0.05 eV on a centre and 1 point on a share nine times in ten, but another choice of orbitals often changes a share by 10 to 60% of itself, and typically moves a centre by 0.1 eV, or by 0.3 for an early metal's d and 0.7 for a metal's p."}, "notes": ["Our DFT code projects the states on free atoms' orbitals, made orthogonal by Löwdin's method, and our own script averages over energy, so counts and shares are approximate.", "A shell's centre is the mean energy of the middle 80% of its filled states, over all its element's atoms, and its marks are the means around their 10% and 90% points. Its count includes its share of the bonds, so a formally empty shell has one too.", "Energies are from the Fermi level, and states are counted down to −12 eV, or −17 for Ti 3d. A shell may have gaps between its marks, so its centre is a mean and needn't be a level. Weight in a distant band can pull a mark far out, and the centre too.", "Densities of states are of both spins, and are converged to about 5%, except beside narrow peaks and in dips. Those at the Fermi level are averaged over about 0.1 eV, so beside a steep edge they take in its tail.", "The rest of the states lies in shells that aren't named, such as most elements' outer s, or in no orbital, as between the atoms. Most metals' empty p shells aren't projected on, so their neighbours' counts and shares take in part of that weight.", "The empty d shell of Ca is projected on for the shares, and not for the counts.", "The d shell of Ca is wide enough to take in part of the neighbours' states, so its weight at the Fermi level can be too high."], "values": {"filled_shells": {"Ti 3d": {"electrons_per_atom": 2.7, "centre_eV": -2.93, "lower_mark_eV": -4.8, "upper_mark_eV": -0.4}, "Rh 4d": {"electrons_per_atom": 8.4, "centre_eV": -3.31, "lower_mark_eV": -4.8, "upper_mark_eV": -1.7}}, "states_at_the_fermi_level_per_eV_per_atom": 0.73, "mean_states_per_eV_per_atom_in_ranges_from_the_fermi_level": {"−1.5 to 0 eV": 0.5, "−0.3 to 0 eV": 0.67, "0 to 0.3 eV": 0.96, "0 to 1.5 eV": 1.41}, "shares_at_the_fermi_level_percent": {"Ti 3d": 51, "Rh 4d": 35, "Ca 3d": 3, "the rest": 10}, "states_at_the_fermi_level_per_eV_per_atom_of_its_element": {"Ca 3d": 0.21, "Ti 3d": 0.94, "Rh 4d": 0.51}}, "structure": {"cell": {"a": 3.078, "c": 16.749}, "sites": [["Ca", "1a", 0, 0, 0], ["Ti", "2g", 0, 0, 0.2147], ["Ti", "2g", 0, 0, 0.4065], ["Rh", "1d", 0.5, 0.5, 0.5], ["Rh", "2h", 0.5, 0.5, 0.136], ["Rh", "2h", 0.5, 0.5, 0.3169]], "relaxed_in": "r²SCAN", "starting_structure": "a calculated one from the Alexandria database"}, "ground_state": {"method": "r²SCAN", "program": "our DFT code", "energy_above_hull_meV_per_atom": 9, "magnetic_order": "none"}, "notes_on_the_results": {"notes": ["Within 1.5 eV of the Fermi level the density of states, per eV and atom and averaged over about 0.1 eV, is highest (1.85) at +0.50 eV. Within 1.5 eV of the Fermi level it is lowest (0.31) at −0.80 eV."]}, "run_times": {"this_property": ["Our DFT code, r²SCAN single point with density of states, 2 runs (10 atoms, 432 k-points, 1,764-point k-mesh for the density of states): 14 to 19 s each on 16 vCPUs (AMD EPYC).", "Of these, the runs added for the analysis of the shells (methods run: r²SCAN) used 3.7 vCPU-minutes.", "Of these, the runs added for the analysis of the Fermi level (methods run: r²SCAN) used 5.1 vCPU-minutes.", "A calculation may also rest on runs that weren't added for it."]}}